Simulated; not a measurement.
{"formula": "Y4PdIn", "space_group": "F-43m", "property": "orbital make-up of the electronic states", "method": {"name": "r²SCAN, with Löwdin's projections of the states", "program": "our DFT code", "known_error": "In our tests on 61 crystals, our DFT code and VASP agreed within 0.05 eV on a centre and 1 point on a share nine times in ten, but another choice of orbitals often changes a share by 10 to 60% of itself, and typically moves a centre by 0.1 eV, or by 0.3 for an early metal's d and 0.7 for a metal's p."}, "notes": ["Our DFT code projects the states on free atoms' orbitals, made orthogonal by Löwdin's method, and our own script averages over energy, so counts and shares are approximate.", "A shell's centre is the mean energy of the middle 80% of its filled states, over all its element's atoms, and its marks are the means around their 10% and 90% points. Its count includes its share of the bonds, so a formally empty shell has one too.", "Energies are from the Fermi level, and states are counted down to −12 eV, or −17 for Y 4d, In 5s and In 5p. A shell may have gaps between its marks, so its centre is a mean and needn't be a level. Weight in a distant band can pull a mark far out, and the centre too.", "Densities of states are of both spins, and are converged to about 5%, except beside narrow peaks and in dips. Those at the Fermi level are averaged over about 0.1 eV, so beside a steep edge they take in its tail.", "The rest of the states lies in shells that aren't named, such as most elements' outer s, or in no orbital, as between the atoms. Most metals' empty p shells aren't projected on, so their neighbours' counts and shares take in part of that weight.", "The d shell of Y is wide enough to take in part of the neighbours' states, so its weight in the filled states and at the Fermi level can be too high.", "These states are calculated without spin–orbit coupling, which would split In 5p."], "caution": "The crystal's structure or ground state is in some doubt; see the notes after the results.", "values": {"filled_shells": {"Y 4d": {"electrons_per_atom": 2.0, "centre_eV": -1.47, "lower_mark_eV": -4.0, "upper_mark_eV": -0.3}, "Pd 4d": {"electrons_per_atom": 9.2, "centre_eV": -3.76, "lower_mark_eV": -4.1, "upper_mark_eV": -3.3}, "In 5s": {"electrons_per_atom": 1.1, "centre_eV": -5.74, "lower_mark_eV": -7.6, "upper_mark_eV": -3.1}, "In 5p": {"electrons_per_atom": 2.5, "centre_eV": -2.03, "lower_mark_eV": -5.0, "upper_mark_eV": -0.5}}, "states_at_the_fermi_level_per_eV_per_atom": 0.94, "mean_states_per_eV_per_atom_in_ranges_from_the_fermi_level": {"−1.5 to 0 eV": 0.77, "−0.3 to 0 eV": 0.66, "0 to 0.3 eV": 0.95, "0 to 1.5 eV": 1.04}, "shares_at_the_fermi_level_percent": {"Y 4d": 74, "In 5p": 7, "Pd 4d": 2, "the rest": 17}, "states_at_the_fermi_level_per_eV_per_atom_of_its_element": {"Y 4d": 1.04, "Pd 4d": 0.12, "In 5s": 0.019, "In 5p": 0.39}}, "structure": {"cell": {"a": 13.792}, "sites": [["Y", "16e", 0.1029, 0.1029, 0.1029], ["Y", "24f", 0.314, 0, 0], ["Y", "24g", 0.5601, 0.25, 0.25], ["Pd", "16e", 0.8941, 0.8941, 0.8941], ["In", "16e", 0.334, 0.334, 0.334]], "relaxed_in": "r²SCAN", "starting_structure": "a calculated one from the Alexandria database"}, "ground_state": {"method": "r²SCAN", "program": "our DFT code", "energy_above_hull_meV_per_atom": 5, "magnetic_order": "ferromagnetic", "kind_of_order_is_decided_in_this_method": false}, "notes_on_the_results": {"notes": ["Within 1.5 eV of the Fermi level the density of states, per eV and atom and averaged over about 0.1 eV, is highest (1.40) at the upper end of that range. Within 1.5 eV of the Fermi level it is lowest (0.44) at −1.30 eV.", "The remaining notes are on the crystal's structure and ground state.", "The magnetic order is undecided, since the lowest states are too close to rank with confidence. DFT often gives a metal weak moments that the real one lacks, so this one's may not be real."]}, "run_times": {"this_property": ["Our DFT code, r²SCAN single point with density of states (24 atoms, 5×5×5 k-mesh, 9×9×9 k-mesh for the density of states, spin-polarised): 4.7 min on 16 vCPUs (Intel Xeon)."]}}